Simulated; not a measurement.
{"formula": "La3Zn3Sn2", "space_group": "Cmcm", "property": "relaxed structure and formation energy", "method": {"name": "r²SCAN", "program": "dft", "known_error": "On alloys and other crystals with few anions or none in our tests, it missed measured formation enthalpies by 0.05 eV per atom and volumes by 1.5% on average. Its competing phases and elements may have used any of our builds. Put on one zero, their energies agreed within 0.13 meV per atom in nine of ten, but about one magnetic run in fifty ended in another state."}, "notes": ["The values with spin–orbit coupling rest on a further run, with no atom moved. All the others leave it out.", "The hull is built from a list of measured and predicted phases of these elements, in the same method. Most of those were relaxed by a learned potential and then loosely by DFT, which in a few left the potential's cell as it was.", "The states at the Fermi level are averaged over about 0.1 eV.", "A label such as La1 counts that element's sites, in the structure's order.", "The formation energy is relative to double hcp La, hcp Zn and grey Sn.", "Our list of phases has no other structure of this formula, so none was compared.", "r²SCAN puts grey tin, the reference for Sn, about 0.1 eV per atom too far below white tin, the metal (against the real difference in Mehl et al., arXiv:2010.07168). So a metal's formation energy can be about 0.1 eV too high for each Sn atom, as our fit to measured intermetallics also finds, with a wide scatter. That changes its energy above the hull only where elemental Sn is a competing phase."], "structure": {"cell": {"a": 4.468, "b": 11.946, "c": 16.401}, "sites": [["La", "4c", 0, 0.0654, 0.25], ["La", "8f", 0, 0.3594, 0.0941], ["Zn", "4c", 0, 0.7981, 0.25], ["Zn", "8f", 0, 0.0675, 0.0531], ["Sn", "8f", 0, 0.3452, 0.6145]], "relaxed_in": "r²SCAN", "before_relaxation": {"source": "a guess, made by putting other elements into a known structure and scaling its cell", "space_group": "Cmcm", "cell": {"a": 4.39, "b": 12.048, "c": 16.517}, "sites": [["La", "4c", 0, 0.0596, 0.25], ["La", "8f", 0, 0.3526, 0.0911], ["Zn", "4c", 0, 0.7802, 0.25], ["Zn", "8f", 0, 0.0774, 0.053], ["Sn", "8f", 0, 0.3502, 0.6163]]}}, "values": {"formation_energy_eV_per_atom": -0.606, "energy_above_hull_meV_per_atom": 82, "cohesive_energy_eV_per_atom": 3.45, "band_gap_eV": 0.0, "states_at_fermi_level_per_eV_per_atom": 0.59, "unenhanced_sommerfeld_coefficient_mJ_per_K2_per_mol_of_atoms": 1.4, "density_g_per_cm3": 6.45, "volume_Å3_per_atom": 27.36, "magnetic_order": "none", "formation_energy_with_spin_orbit_eV_per_atom": -0.609, "band_gap_with_spin_orbit_eV": 0.0, "states_at_fermi_level_with_spin_orbit_per_eV_per_atom": 0.59, "dimensions_of_bonding": 3, "is_polar": false, "nearest_neighbours_Å": {"Zn–Zn": 2.37, "Zn–Sn": 2.66, "La–Zn": 3.19, "La–Sn": 3.33}, "neighbours": {"La1": "5 Zn (1 at 3.19, 2 at 3.23 and 2 at 3.57 Å), 4 Sn at 3.33 Å and 4 La at 4.19 Å", "La2": "4 Sn (2 at 3.33, 1 at 3.43 and 1 at 3.54 Å), 7 Zn at 3.40 to 3.55 Å and 2 La at 4.19 Å", "Zn1": "2 Sn at 2.81 Å (105° apart) and 7 La (1 at 3.19, 4 at 3.47 and 2 at 3.57 Å)", "Zn2": "1 Zn at 2.37 Å, 2 Sn at 2.66 Å and 6 La at 3.23 to 3.55 Å", "Sn": "3 Zn (2 at 2.66 and 1 at 2.81 Å) and 6 La (4 at 3.33, 1 at 3.43 and 1 at 3.54 Å)"}, "lowest_mixture_of_other_formulas": [{"formula": "La4Sn3", "space_group": "I-43d", "share_of_atoms": 0.375, "formation_energy_eV_per_atom": -0.931, "structure_is_by_analogy": true}, {"formula": "LaZn4", "space_group": "Cmcm", "share_of_atoms": 0.357, "formation_energy_eV_per_atom": -0.372, "structure_is_from": "the Materials Project"}, {"formula": "LaZnSn", "space_group": "P6_3/mmc", "share_of_atoms": 0.268, "formation_energy_eV_per_atom": -0.77, "structure_is_from": "the Materials Project"}], "energy_above_that_mixture_meV_per_atom": 82}, "notes_on_the_results": {"notes": ["DFT reaches this structure both by itself and after a learned potential has taken the relaxation's first steps. No distortion of lower symmetry was looked for, except any that an order of spins or orbitals brings, so the crystal may be unstable against one.", "No lower state came from starting with parallel or opposed spins. The first, coarse run had moments, which died in the relaxation."]}, "run_times": {"relaxation_and_ground_state": ["The learned potential PET-MAD, first guess at the structure, which DFT may not use (16 atoms): 12 s on 4 vCPUs (AMD EPYC).", "r²SCAN single point, 3 runs (16 atoms): from 39 s (96 k-points, light settings) to 99 s (24 k-points, spin-polarised) on 4 vCPUs (Intel Xeon), summing to 3.7 min.", "r²SCAN single point, 9 runs: from 11 s to 41 s (both of those: 16 atoms, 96 k-points, spin-polarised, light settings) on 16 vCPUs, summing to 3.8 min.", "r²SCAN relaxation, 3 runs (16 atoms): from 15 s (40 k-points, 7 steps) to 71 s (120 k-points, spin-polarised, 7 steps) on 16 vCPUs (AMD EPYC), summing to 2.5 min.", "r²SCAN single point with band energies (16 atoms, 120 k-points, bands at 112 k-points): 32 s on 16 vCPUs (AMD EPYC).", "r²SCAN single point with density of states (16 atoms, 54 k-points, 432-point k-mesh for the density of states): 12 s on 16 vCPUs (AMD EPYC).", "r²SCAN+SOC single point with density of states (16 atoms, 54 k-points, 432-point k-mesh for the density of states): 69 s on 16 vCPUs (AMD EPYC).", "Together these used 2.4 vCPU-hours."]}}